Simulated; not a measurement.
{"formula": "C28H20Cl8N4O10", "space_group": "P-1", "property": "orbital make-up of the electronic states", "method": {"name": "r²SCAN+rVV10, with Löwdin's projections of the states", "program": "our DFT code", "known_error": "In our tests on 61 crystals, our DFT code and VASP agreed within 0.05 eV on a centre and 1 point on a share nine times in ten, but another choice of orbitals often changes a share by 10 to 60% of itself, and typically moves a centre by 0.1 eV, or by 0.3 for an early metal's d and 0.7 for a metal's p."}, "notes": ["Our DFT code projects the states on free atoms' orbitals, made orthogonal by Löwdin's method, and our own script averages over energy, so counts and shares are approximate.", "A shell's centre is the mean energy of the middle 80% of its filled states, over all its element's atoms, and its marks are the means around their 10% and 90% points. Its count includes its share of the bonds, so a formally empty shell has one too.", "What a shell has below the lowest energy that is counted, as in the 2s bands of N, O and F, is left out, so its count can be short.", "Energies are from the valence-band top, and states are counted down to −12 eV. A shell may have gaps between its marks, so its centre is a mean and needn't be a level. Weight in a distant band can pull a mark far out, and the centre too.", "The shares of the highest filled and the lowest empty state are means over any states that are degenerate with them. Those within 0.3 eV can differ, since a flatter band nearby can outweigh that state.", "The rest of the states lies in shells that aren't named, such as most elements' outer s, or in no orbital, as between the atoms."], "caution": "The crystal's structure or ground state is in some doubt; see the notes after the results.", "structure": {"cell": {"a": 7.14, "b": 9.605, "c": 13.744, "alpha": 69.58, "beta": 86.39, "gamma": 66.98}, "sites": [["C", "2i", 0.0179, 0.0449, 0.2003], ["C", "2i", 0.009, 0.7973, 0.8632], ["C", "2i", 0.0481, 0.9852, 0.7003], ["C", "2i", 0.1009, 0.6697, 0.8268], ["C", "2i", 0.1437, 0.3753, 0.4732], ["C", "2i", 0.1451, 0.5427, 0.438], ["C", "2i", 0.1418, 0.8546, 0.6674], ["C", "2i", 0.1688, 0.6974, 0.7282], ["C", "2i", 0.399, 0.1204, 0.3005], ["C", "2i", 0.409, 0.991, 0.8568], ["C", "2i", 0.419, 0.2287, 0.2061], ["C", "2i", 0.4323, 0.0955, 0.7621], ["C", "2i", 0.4707, 0.9573, 0.3167], ["C", "2i", 0.4866, 0.827, 0.8733], ["H", "2i", 0.0333, 0.1058, 0.6509], ["H", "2i", 0.054, 0.3671, 0.4146], ["H", "2i", 0.1203, 0.5486, 0.8766], ["H", "2i", 0.2024, 0.5733, 0.3612], ["H", "2i", 0.2417, 0.5492, 0.4939], ["H", "2i", 0.2442, 0.5988, 0.6998], ["H", "2i", 0.2992, 0.2842, 0.4841], ["H", "2i", 0.3226, 0.1648, 0.3606], ["H", "2i", 0.3344, 0.0358, 0.9171], ["H", "2i", 0.4489, 0.8733, 0.3883], ["O", "2i", 0.0581, 0.3394, 0.5708], ["O", "2i", 0.196, 0.0226, 0.5116], ["O", "2i", 0.2335, 0.3181, 0.8044], ["O", "2i", 0.3186, 0.7655, 0.5401], ["O", "2i", 0.4229, 0.3512, 0.6758], ["N", "2i", 0.2234, 0.8829, 0.5659], ["N", "2i", 0.3573, 0.2672, 0.7461], ["Cl", "2i", 0.0677, 0.2434, 0.0129], ["Cl", "2i", 0.1271, 0.8876, 0.1546], ["Cl", "2i", 0.32, 0.431, 0.1883], ["Cl", "2i", 0.4694, 0.6945, 0.9921]], "relaxed_in": "r²SCAN+rVV10", "starting_structure": "a measured one from the Crystallography Open Database"}, "values": {"filled_shells": {"C 2p": {"electrons_per_atom": 2.6, "centre_eV": -5.32, "lower_mark_eV": -9.5, "upper_mark_eV": -1.5}, "H 1s": {"electrons_per_atom": 0.7, "centre_eV": -5.8, "lower_mark_eV": -10.0, "upper_mark_eV": -2.7}, "O 2p": {"electrons_per_atom": 4.4, "centre_eV": -3.9, "lower_mark_eV": -8.7, "upper_mark_eV": -1.5}, "N 2p": {"electrons_per_atom": 1.8, "centre_eV": -8.31, "lower_mark_eV": -9.0, "upper_mark_eV": -6.8}, "Cl 3p": {"electrons_per_atom": 5.0, "centre_eV": -3.6, "lower_mark_eV": -7.0, "upper_mark_eV": -1.6}}, "shares_within_0.3_eV_of_the_valence_band_top_percent": {"O 2p": 65, "C 2p": 21, "H 1s": 11, "the rest": 4}, "shares_within_0.3_eV_of_the_conduction_band_bottom_percent": {"O 2p": 40, "C 2p": 30, "N 2p": 24, "Cl 3p": 2, "the rest": 3}, "shares_of_the_highest_filled_state_percent": {"O 2p": 65, "C 2p": 21, "H 1s": 11, "the rest": 4}, "shares_of_the_lowest_empty_state_percent": {"O 2p": 40, "C 2p": 31, "N 2p": 24, "Cl 3p": 2, "the rest": 3}}, "ground_state": {"method": "r²SCAN+rVV10", "program": "our DFT code", "energy_above_hull_meV_per_atom": 459, "magnetic_order": "none"}, "notes_on_the_results": {"notes": ["The remaining notes are on the crystal's structure and ground state.", "In our tests on crystals of molecules, so narrow a gap in r²SCAN+rVV10 was typically 25 to 40% narrower than HSE06's, which may itself be too narrow."]}, "run_times": {"this_property": ["Our DFT code, r²SCAN+rVV10 single point with density of states (70 atoms, 36 k-points, 315-point k-mesh for the density of states): 6.9 min on 16 vCPUs (Intel Xeon)."]}}